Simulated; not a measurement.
{"formula": "CaCdSnO4", "space_group": "Imma", "property": "Bader charges", "method": {"name": "r²SCAN, with Bader's analysis of the density", "program": "our DFT code", "known_error": "In our tests on over 100 crystals, our DFT code's and VASP's mean charges of an element differed by 0.01 e in the median, and by about 0.3 e at most, in perchlorates, where our DFT code's match a calculation with all the electrons."}, "notes": ["A Bader charge is not an oxidation state: in a salt it's usually smaller, and in an alloy it also counts how the atoms share the space.", "Our own script averages the atoms' charges, and gives any maximum of the density on a bond between two like atoms of a non-metal or metalloid to those atoms.", "The values leave out spin–orbit coupling.", "The remaining notes are on the crystal's structure and ground state.", "The gap of an oxide of Zn, Cd, In or tetravalent Sn in r²SCAN is often half the real one."], "structure": {"cell": {"a": 6.405, "b": 6.526, "c": 9.634}, "sites": [["Ca", "4e", 0, 0.25, 0.6128], ["Cd", "4a", 0, 0, 0], ["Sn", "4c", 0.25, 0.25, 0.25], ["O", "8h", 0, 0.0353, 0.2478], ["O", "8i", 0.2418, 0.25, 0.0382]], "relaxed_in": "r²SCAN", "starting_structure": "a calculated one from the Alexandria database"}, "values": {"mean_charges_e": {"Ca": 1.6, "Cd": 1.27, "Sn": 2.51, "O": -1.34}, "mean_basin_volumes_Å3": {"Ca": 14.1, "Cd": 14.9, "Sn": 10.3, "O": 15.4}}, "ground_state": {"method": "r²SCAN", "program": "our DFT code", "energy_above_hull_meV_per_atom": 54, "magnetic_order": "none"}, "run_times": {"this_property": ["Our DFT code, r²SCAN single point with Bader charges (14 atoms, 200 k-points): 23 s on 4 vCPUs (Intel Xeon)."]}}